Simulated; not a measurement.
{"formula": "RbNaZnBr4", "space_group": "P2_1/m", "property": "effective masses", "method": {"name": "r²SCAN+rVV10 without spin–orbit coupling or phonons, as the bare bands' conductivity masses, averaged over each edge's carriers at 300 K", "program": "The DFT code and BoltzTraP2 26.3.1", "known_error": "In our tests against HSE06 with spin–orbit coupling, r²SCAN's mean masses were 8% off for the electrons of 12 semiconductors and 13% off for the holes of nine, which were mostly too light."}, "notes": ["A carrier's mass is the harmonic mean over directions.", "The distance to the next band is the least at one k-point, among the states within 0.1 eV of the edge.", "The remaining notes are on the crystal's structure and ground state.", "The gap of a halide in r²SCAN+rVV10 is typically 25 to 35% too narrow, by our tests."], "structure": {"cell": {"a": 6.887, "b": 7.321, "c": 9.049, "beta": 108.11}, "sites": [["Rb", "2e", 0.2406, 0.25, 0.0578], ["Na", "2e", 0.2249, 0.25, 0.556], ["Zn", "2e", 0.7813, 0.25, 0.6764], ["Br", "2e", 0.5531, 0.25, 0.4187], ["Br", "2e", 0.6002, 0.25, 0.8648], ["Br", "4f", 0.0147, -0.005, 0.722]], "relaxed_in": "r²SCAN+rVV10", "starting_structure": "a calculated one from the Alexandria database"}, "values": {"electron_mass_mₑ": 0.37, "electron_masses_by_direction_mₑ": {"along b": 0.36, "at 4° from c": 0.37, "at 4° from the normal to the bc plane": 0.39}, "electron_density_of_states_mass_mₑ": 0.36, "effective_density_of_conduction_states_at_300_K_per_cm3": 5.5e+18, "conduction_bottom_at": "Γ", "distance_to_the_next_conduction_band_eV": 1.13, "hole_mass_mₑ": 1.5, "hole_masses_by_direction_mₑ": {"along b": 0.54, "at 8° from the normal to the bc plane": 11, "at 8° from c": 26}, "hole_density_of_states_mass_mₑ": 3.1, "effective_density_of_valence_states_at_300_K_per_cm3": 1.3e+20, "valence_top_at": "Γ", "distance_to_the_next_valence_band_eV": 0.08}, "ground_state": {"method": "r²SCAN+rVV10", "program": "dft", "energy_above_hull_meV_per_atom": 14, "magnetic_order": "none"}, "run_times": {"this_property": ["r²SCAN+rVV10 single point with band energies, 6 runs (14 atoms, 24 k-points): from 8 s (bands at 132 k-points) to 25 s (bands at 320 k-points) on 16 vCPUs, summing to 96 s.", "BoltzTraP2, band interpolation and Boltzmann transport (14 atoms, 6 bands, 460 irreducible k-points): 13 s on 4 vCPUs (Intel Xeon).", "Together these used 26 vCPU-minutes."]}}